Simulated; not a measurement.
{"formula": "LaMn2C3", "space_group": "Cmcm", "property": "relaxed structure and formation energy", "method": {"name": "r²SCAN", "program": "dft", "known_error": "On magnetic metals in our tests, it missed measured formation enthalpies by 0.08 eV per atom and volumes by 2% on average. Its competing phases and elements may have used any of our builds. Put on one zero, their energies agreed within 0.13 meV per atom in nine of ten, but about one magnetic run in fifty ended in another state."}, "notes": ["A learned potential took the relaxation's first steps, and DFT finished it. No distortion of lower symmetry was looked for, except any that an order of spins or orbitals brings, so the crystal may be unstable against one.", "The hull is built from a list of measured and predicted phases of these elements, in the same method. Most of those were relaxed by a learned potential and then loosely by DFT, which in a few left the potential's cell as it was.", "In our tests the cohesive energies of 22 transition metals missed by 0.4 eV per atom on average, and a compound carries its elements' errors in proportion.", "The states at the Fermi level are averaged over about 0.1 eV.", "A label such as C1 counts that element's sites, in the structure's order.", "Our list of phases has no other structure of this formula, so none was compared.", "r²SCAN can give a metal moments that are too large, or that the real one lacks, and can choose the wrong order."], "structure": {"cell": {"a": 6.535, "b": 9.781, "c": 4.902}, "sites": [["La", "4c", 0, 0.2073, 0.25], ["Mn", "8e", 0.31, 0, 0], ["C", "4c", 0, 0.5825, 0.25], ["C", "8g", 0.1076, 0.9242, 0.25]], "relaxed_in": "r²SCAN", "before_relaxation": {"source": "a calculated one from the Alexandria database", "space_group": "Cmcm", "cell": {"a": 6.603, "b": 9.647, "c": 4.932}, "sites": [["La", "4c", 0, 0.2081, 0.25], ["Mn", "8e", 0.3105, 0, 0], ["C", "4c", 0, 0.5802, 0.25], ["C", "8g", 0.1066, 0.9294, 0.25]]}}, "values": {"formation_energy_eV_per_atom": -0.087, "energy_above_hull_meV_per_atom": 130, "cohesive_energy_eV_per_atom": 5.63, "band_gap_eV": 0.0, "states_at_fermi_level_per_eV_per_atom": 0.25, "unenhanced_sommerfeld_coefficient_mJ_per_K2_per_mol_of_atoms": 0.58, "density_g_per_cm3": 6.04, "volume_Å3_per_atom": 13.05, "magnetic_order": "antiferromagnetic", "kind_of_order_is_decided_in_this_method": true, "net_moment_μB_per_formula_unit": 0.0, "dimensions_of_bonding": 3, "is_polar": false, "nearest_neighbours_Å": {"C–C": 1.41, "Mn–C": 1.92, "La–C": 2.86}, "neighbours": {"La": "12 C at 2.86 to 3.49 Å and 8 Mn (4 at 3.12 and 4 at 3.35 Å) [1 more C at 3.67 Å]", "Mn": "4 C (2 at 1.92 and 2 at 1.95 Å), 3 Mn (2 at 2.45 and 1 at 2.48 Å) and 4 La (2 at 3.12 and 2 at 3.35 Å)", "C1": "4 Mn at 1.92 Å and 4 La (2 at 3.20 and 2 at 3.49 Å)", "C2": "1 C at 1.41 Å, 2 Mn at 1.95 Å and 4 La (3 at 2.86 and 1 at 3.33 Å)"}, "lowest_mixture_of_other_formulas": [{"formula": "Mn2C", "space_group": "Pnnm", "share_of_atoms": 0.446, "formation_energy_eV_per_atom": -0.077, "structure_is_by_analogy": true}, {"formula": "La11Mn3C18", "space_group": "R-3", "share_of_atoms": 0.388, "formation_energy_eV_per_atom": -0.378, "structure_is_from": "the Materials Project"}, {"formula": "LaC4", "space_group": "C2/m", "share_of_atoms": 0.167, "formation_energy_eV_per_atom": -0.221, "structure_is_from": "our own calculations"}], "energy_above_that_mixture_meV_per_atom": 130}, "notes_on_the_results": {"notes": ["Through its 12 C, La shares faces with 8 La and 4 Mn, edges with 4 Mn, and corners with 6 La and 12 Mn. Through its 4 C, Mn shares faces with 2 La, edges with 2 La and 3 Mn, and corners with 6 La and 2 Mn (Mn–C–Mn 130°).", "The formation energy is relative to double hcp La, antiferromagnetic δ-Mn (lower in r²SCAN than its usual form) and graphite.", "It has no gap, as the valence and conduction bands overlap, by at least 0.24 eV."]}, "run_times": {"relaxation_and_ground_state": ["The learned potential PET-OMat, first guess at the structure, which DFT may not use (12 atoms): 9 s on 4 vCPUs (AMD EPYC).", "r²SCAN single point, 5 runs (12 atoms): from 12 s (72 k-points, spin-polarised) to 30 s (256 k-points, spin-polarised, light settings) on 4 vCPUs (Intel Xeon), summing to 1.8 min.", "r²SCAN single point, 23 runs (spin-polarised): from 10 s (12 atoms, 240 k-points, light settings) to 43 s (24 atoms, 294 k-points) on 16 vCPUs, summing to 7.7 min.", "r²SCAN relaxation, 3 runs (spin-polarised): from 25 s (12 atoms, 240 k-points, 7 steps) to 73 s (24 atoms, 144 k-points, 7 steps) on 16 vCPUs (Intel Xeon), summing to 2.7 min.", "r²SCAN single point with band energies, 3 runs (24 atoms, 288 k-points, spin-polarised): from 33 s (bands at 26 k-points) to 53 s (bands at 39 k-points) on 16 vCPUs (Intel Xeon), summing to 2.2 min.", "Together these used 3.5 vCPU-hours."]}}